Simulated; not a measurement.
{"formula": "Zr5Rh", "space_group": "P4/mmm", "property": "relaxed structure and formation energy", "method": {"name": "r²SCAN", "program": "dft", "known_error": "On alloys and other crystals with few anions or none in our tests, it missed measured formation enthalpies by 0.05 eV per atom and volumes by 1.5% on average. Its competing phases and elements may have used any of our builds. Put on one zero, their energies agreed within 0.13 meV per atom in nine of ten, but about one magnetic run in fifty ended in another state."}, "notes": ["A learned potential took the relaxation's first steps, and DFT finished it. No distortion of lower symmetry was looked for, except any that an order of spins or orbitals brings, so the crystal may be unstable against one.", "The hull is built from a list of measured and predicted phases of these elements, in the same method. Most of those were relaxed by a learned potential and then loosely by DFT, which in a few left the potential's cell as it was.", "In our tests the cohesive energies of 22 transition metals missed by 0.4 eV per atom on average, and a compound carries its elements' errors in proportion.", "The states at the Fermi level are averaged over about 0.1 eV.", "A label such as Zr1 counts that element's sites, in the structure's order.", "The formation energy is relative to ω-Zr (lower in r²SCAN than its usual form) and fcc Rh.", "Our list of phases has no other structure of this formula, so none was compared."], "structure": {"cell": {"a": 3.293, "c": 11.802}, "sites": [["Zr", "1a", 0, 0, 0], ["Zr", "2g", 0, 0, 0.3625], ["Zr", "2h", 0.5, 0.5, 0.1854], ["Rh", "1d", 0.5, 0.5, 0.5]], "relaxed_in": "r²SCAN", "before_relaxation": {"source": "a calculated one from the Alexandria database", "space_group": "P4/mmm", "cell": {"a": 3.31, "c": 11.73}, "sites": [["Zr", "1a", 0, 0, 0], ["Zr", "2g", 0, 0, 0.3611], ["Zr", "2h", 0.5, 0.5, 0.1837], ["Rh", "1d", 0.5, 0.5, 0.5]]}}, "values": {"formation_energy_eV_per_atom": -0.264, "energy_above_hull_meV_per_atom": 31, "cohesive_energy_eV_per_atom": 5.91, "band_gap_eV": 0.0, "states_at_fermi_level_per_eV_per_atom": 1.01, "unenhanced_sommerfeld_coefficient_mJ_per_K2_per_mol_of_atoms": 2.39, "density_g_per_cm3": 7.26, "volume_Å3_per_atom": 21.32, "magnetic_order": "none", "dimensions_of_bonding": 3, "is_polar": false, "nearest_neighbours_Å": {"Zr–Rh": 2.84, "Zr–Zr": 3.13}, "neighbours": {"Zr1": "12 Zr (8 at 3.20 and 4 at 3.29 Å) [cuboctahedron]", "Zr2": "4 Rh at 2.84 Å and 9 Zr (4 at 3.13, 1 at 3.24 and 4 at 3.29 Å)", "Zr3": "12 Zr (4 at 3.13, 4 at 3.20 and 4 at 3.29 Å)", "Rh": "8 Zr at 2.84 Å and 4 Rh at 3.29 Å"}, "lowest_mixture_of_other_formulas": [{"formula": "Zr7Rh3", "space_group": "P6_3mc", "share_of_atoms": 0.556, "formation_energy_eV_per_atom": -0.532, "structure_is_from": "Alexandria"}, {"formula": "Zr", "share_of_atoms": 0.444}], "energy_above_that_mixture_meV_per_atom": 31}, "notes_on_the_results": {"notes": ["The relaxed crystal is itself among the listed phases, one from Alexandria.", "No lower state came from starting with parallel or opposed spins."]}, "run_times": {"relaxation_and_ground_state": ["The learned potential PET-MAD, first guess at the structure, which DFT may not use (6 atoms): 14 s on 4 vCPUs (AMD EPYC).", "r²SCAN single point, 18 runs: from 7 s (6 atoms, 256 k-points, light settings) to 22 s (12 atoms, 128 k-points, spin-polarised, light settings) on 4 vCPUs (AMD EPYC), summing to 4.1 min.", "r²SCAN relaxation (6 atoms, 288 k-points, 5 steps): 12 s on 4 vCPUs (AMD EPYC).", "r²SCAN single point with band energies (6 atoms, 392 k-points, bands at 164 k-points): 19 s on 4 vCPUs (AMD EPYC).", "Together these used 19 vCPU-minutes."]}}